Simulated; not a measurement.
{"formula": "Ca7H12Cl2", "space_group": "P-6", "property": "electronic permittivity and Born charges", "method": {"name": "HSE06 perturbation theory, with the ions held, on the structure from r²SCAN", "program": "dft", "known_error": "In our tests of HSE06 on 19 crystals without moments, the electronic permittivity was typically 2% from the measured one, and at worst 35% too low."}, "notes": ["The indices and the reflectance, at normal incidence, hold well below the gap and above the vibrations, and the polarisability is by Clausius and Mossotti's relation. A single permittivity is a mean over directions, and the single index and the reflectance follow from the mean electronic permittivity. The principal indices are listed lowest first, and the birefringence is their spread.", "Tensors have x along a and y in the plane of a and b, and a Born tensor is that of the atom at its site's listed position, with a row for each direction of the field. An element's sites are numbered in the structure's order.", "The structure's stability wasn't tested in HSE06.", "The remaining notes are on the crystal's structure and ground state.", "The gap in r²SCAN is typically 20 to 30% too narrow, by our tests."], "values": {"electronic_permittivity": 3.86, "refractive_index": 1.97, "principal_refractive_indices": [1.951, 1.973, 1.973], "birefringence": 0.022, "reflectance_below_the_gap": 0.106, "electronic_polarisability_Å3_per_formula_unit": 32.0, "electronic_permittivity_tensor": [[3.89, 0, 0], [0, 3.89, 0], [0, 0, 3.81]], "born_charges_e": [{"site": "Ca1", "mean": 1.94, "tensor": [[1.94, 0.08, 0], [-0.08, 1.94, 0], [0, 0, 1.96]]}, {"site": "Ca2", "mean": 2.07, "tensor": [[2.12, 0.01, 0], [0.07, 2.05, 0], [0, 0, 2.04]]}, {"site": "Ca3", "mean": 2.09, "tensor": [[2.06, -0.04, 0], [-0.05, 2.1, 0], [0, 0, 2.09]]}, {"site": "H1", "mean": -0.95, "tensor": [[-0.96, -0.04, 0], [-0.04, -0.96, 0], [0, 0, -0.92]]}, {"site": "H2", "mean": -0.98, "tensor": [[-1.01, -0.03, 0], [-0.02, -1.01, 0], [0, 0, -0.92]]}, {"site": "H3", "mean": -0.95, "tensor": [[-0.94, 0.01, 0], [0.01, -0.98, 0], [0, 0, -0.93]]}, {"site": "H4", "mean": -1.01, "tensor": [[-1.02, -0.02, 0], [-0.02, -0.95, 0], [0, 0, -1.05]]}, {"site": "Cl1", "mean": -1.39, "tensor": [[-1.36, 0, 0], [0, -1.36, 0], [0, 0, -1.44]]}, {"site": "Cl2", "mean": -1.36, "tensor": [[-1.32, 0.01, 0], [-0.01, -1.32, 0], [0, 0, -1.45]]}]}, "structure": {"cell": {"a": 9.296, "c": 3.664}, "sites": [["Ca", "1a", 0, 0, 0], ["Ca", "3j", 0.4112, 0.1054, 0], ["Ca", "3k", 0.1149, 0.7181, 0.5], ["H", "3j", 0.1174, 0.2752, 0], ["H", "3j", 0.4232, 0.3647, 0], ["H", "3k", 0.0476, 0.4386, 0.5], ["H", "3k", 0.2152, 0.1144, 0.5], ["Cl", "1c", "1/3", "2/3", 0], ["Cl", "1f", "2/3", "1/3", 0.5]], "relaxed_in": "r²SCAN", "starting_structure": "a calculated one from the Materials Project"}, "ground_state": {"method": "r²SCAN", "program": "dft", "energy_above_hull_meV_per_atom": 0, "magnetic_order": "none"}, "run_times": {"this_property": ["HSE06 single point (21 atoms, 16 k-points): 9 s on 16 vCPUs (AMD EPYC).", "HSE06 DFPT permittivity and Born charges with their ground state (21 atoms, 16 k-points, further k-points of its own for the field's response): 56 s on 16 vCPUs (AMD EPYC).", "Together these used 17 vCPU-minutes."]}}